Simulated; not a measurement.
{"formula": "LaPdBeN", "space_group": "P4/nmm", "property": "orbital make-up of the electronic states", "method": {"name": "r²SCAN, with Löwdin's projections of the states", "program": "our DFT code", "known_error": "In our tests on 61 crystals, our DFT code and VASP agreed within 0.05 eV on a centre and 1 point on a share nine times in ten, but another choice of orbitals often changes a share by 10 to 60% of itself, and typically moves a centre by 0.1 eV, or by 0.3 for an early metal's d and 0.7 for a metal's p."}, "notes": ["Our DFT code projects the states on free atoms' orbitals, made orthogonal by Löwdin's method, and our own script averages over energy, so counts and shares are approximate.", "A shell's centre is the mean energy of the middle 80% of its filled states, over all its element's atoms, and its marks are the means around their 10% and 90% points. Its count includes its share of the bonds, so a formally empty shell has one too.", "What a shell has below the lowest energy that is counted, as in the 2s bands of N, O and F, is left out, so its count can be short.", "Energies are from the Fermi level, and states are counted down to −12 eV. A shell may have gaps between its marks, so its centre is a mean and needn't be a level. Weight in a distant band can pull a mark far out, and the centre too.", "Densities of states are of both spins, and are converged to about 5%, except beside narrow peaks and in dips. Those at the Fermi level are averaged over about 0.1 eV, so beside a steep edge they take in its tail.", "The rest of the states lies in shells that aren't named, such as most elements' outer s, or in no orbital, as between the atoms. Most metals' empty p shells aren't projected on, so their neighbours' counts and shares take in part of that weight.", "The d shell of La is wide enough to take in part of the neighbours' states, so its weight in the filled states and at the Fermi level can be too high.", "The f shell of La is empty in the free atom, so its count is mixed in from other states, and its weight in the filled states and at the Fermi level depends much on the projection."], "values": {"filled_shells": {"La 5d": {"electrons_per_atom": 1.5, "centre_eV": -3.28, "lower_mark_eV": -5.2, "upper_mark_eV": -0.8}, "La 4f": {"electrons_per_atom": 0.2, "centre_eV": -2.86, "lower_mark_eV": -4.7, "upper_mark_eV": -1.1}, "Pd 4d": {"electrons_per_atom": 9.2, "centre_eV": -3.65, "lower_mark_eV": -5.3, "upper_mark_eV": -2.2}, "N 2p": {"electrons_per_atom": 4.0, "centre_eV": -3.3, "lower_mark_eV": -4.8, "upper_mark_eV": -2.3}}, "states_at_the_fermi_level_per_eV_per_atom": 0.24, "mean_states_per_eV_per_atom_in_ranges_from_the_fermi_level": {"−1.5 to 0 eV": 0.16, "−0.3 to 0 eV": 0.21, "0 to 0.3 eV": 0.28, "0 to 1.5 eV": 0.43}, "shares_at_the_fermi_level_percent": {"La 5d": 40, "Pd 4d": 12, "N 2p": 6, "La 4f": 5, "the rest": 38}, "states_at_the_fermi_level_per_eV_per_atom_of_its_element": {"La 5d": 0.39, "La 4f": 0.046, "Pd 4d": 0.11, "N 2p": 0.06}}, "structure": {"origin_choice": 2, "cell": {"a": 3.894, "c": 8.041}, "sites": [["La", "2c", 0.25, 0.25, 0.3396], ["Pd", "2a", 0.75, 0.25, 0], ["Be", "2c", 0.25, 0.25, 0.8409], ["N", "2c", 0.25, 0.25, 0.6416]], "relaxed_in": "r²SCAN", "starting_structure": "a calculated one from the Alexandria database"}, "ground_state": {"method": "r²SCAN", "program": "our DFT code", "energy_above_hull_meV_per_atom": 0, "magnetic_order": "none"}, "notes_on_the_results": {"notes": ["Within 1.5 eV of the Fermi level the density of states, per eV and atom and averaged over about 0.1 eV, is highest (0.59) at +1.45 eV. Within 1.5 eV of the Fermi level it is lowest (0.13) at −0.90 eV."]}, "run_times": {"this_property": ["Our DFT code, r²SCAN single point with density of states (8 atoms, 405 k-points, 2,312-point k-mesh for the density of states): 31 s on 4 vCPUs (Intel Xeon)."]}}